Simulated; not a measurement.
{"step": "CCN* → CN* + C*", "face": "tetragonal WSi₂(112)", "about": "Part of a survey of atoms and small clusters of C, B, Si and P, some with N or O, which a precursor or co-reactant might leave in the thermal atomic layer deposition of WSi2 on itself. The slab was cut from the crystal at rev-vdW-DF2's lattice (a = 3.226, c = 7.858 Å), and is 8.4 Å thick, with its lowest 57% of atoms held and Si outermost. In rev-vdW-DF2 it had the lowest surface energy of 19 endings of 9 low-index faces that aren't polar, each in its smallest cell, at chemical potentials midway between those of the film's equilibria with its two neighbouring solids. In rev-vdW-DF2's tests of this slab with Cl, CO and an adatom, a finer k-mesh than the energies' moved an energy of adsorption by up to 0.005 eV (0.3%), a wider cell (where the site was the same) by 0.04 eV (2.4%), and more held layers by 0.09 eV (5.5%), where the percentages are of those energies' mean size. Its outer atoms shift off their symmetric places, in patterns that lie within 0.02 eV a cell of one another. The film is taken to be this form of the crystal, though it may grow in another, or be amorphous.", "method": "Plane-wave PAW DFT in our DFT code. rev-vdW-DF2 made the structures and vibrations, from starts that learned potentials proposed, and r²SCAN+rVV10, optB88-vdW and RPBE are single points on those structures. optB88-vdW is close kin to rev-vdW-DF2, so their agreement shows little, and RPBE has no dispersion, so it binds large fragments too weakly. A star marks what is adsorbed. Each fragment is alone in its cell on a clean face, where a film that grows is crowded and rough. Energies are electronic, with no zero-point energy unless they say so. The slab is W24Si60, with its lowest 48 atoms held, in a cell of 1.24 nm² by 25 Å, with a dipole correction. Its k-mesh is 2×2 shifted for structures and 3×3 for energies, which are extrapolated from a Gaussian smearing of 0.2 eV. Each energy had a search for lower electronic states. rev-vdW-DF2's also tested for a magnet, and the other methods have spin only where it found one. Wavenumbers are with the slab held still, so by the reduced mass the stretch of a bond to one of its atoms is too low, by up to about half where that atom is much the lighter. Reactants and products are each at their lowest found, and apart, from runs that aren't among those timed here. Atoms count as bonded within 1.22 times the sum of their covalent radii plus 0.1 Å, and hollows of different stacking aren't told apart.", "search": "The learned potential PET-MAD began 18 scans and 40 guesses with the bonds half made, and refined the lowest, which it also tried at 24 other places. Another learned potential climbed from 32 copies of the lowest tops. DFT tried 1 of the lowest paths, and a lower one may exist. Moves between sites and conformers are taken to be faster than the step. One calculator jumped between all these structures, which is the likely cause of any warning on its trajectory's energy.", "known_errors": ["Against 15 barriers of small molecules on Ru, Rh, Ir and NiAl, derived from measurements (three are those of functionals that match molecular beams, one of them RPBE), the mean absolute error was 0.41 eV (46% of the mean size) in rev-vdW-DF2, 0.50 (55%) in r²SCAN+rVV10, 0.35 (39%) in optB88-vdW and 0.16 (18%) in RPBE. On average rev-vdW-DF2 put the 7 from the gas 0.56 eV (77%) too low, the 5 splittings on the surface 0.29 eV (31%) too low and the 3 recombinations 0.28 eV (22%) too high. In rev-vdW-DF2, 29 differences between them of over 0.2 eV (0.87 on average) were 58% off, and 86% had the right sign. So rev-vdW-DF2 missed our pass mark (0.2 eV and 25%, with differences under 50% off and 85% right in sign). RPBE met it. Trends between faces are barely tested. No measured case had a halogen, a precursor or a large ligand, or was on Mo or a silicide.", "No measured case had B, Si, P, a bare cluster or a C–C scission, and the error in an energy of formation grows with each atom.", "A random 162 steps were searched again on PET-MAD alone, about three times as hard and from another seed. In rev-vdW-DF2 its top was over 0.1 eV lower (about 14% of a typical barrier) in 24, and that much higher in 11. Only 10 of the lower ones were converged saddles that lead to the products, and those were at most 0.5 eV lower.", "As a test of the program alone, VASP made r²SCAN+rVV10 single points on the same structures for 1099 steps of smaller fragments without spin. Its barriers differed from our DFT code's by a mean 0.004 eV (0.6% of their mean size), and by at most 0.03."], "outcome": "The top is a saddle that was converged on DFT's forces, with a negative curvature along its mode. DFT relaxations from its two sides gave the structures before and after it. Those could stop at 0.05 eV/Å, so either may be a shelf and no true minimum.", "top_above_the_reactants_eV": {"rev-vdW-DF2": 1.72, "r²SCAN+rVV10": 1.87, "optB88-vdW": 1.6, "RPBE": 1.68, "range": "0.27 eV, 16% of their mean size (0.27 eV without RPBE)"}, "reaction_energy_eV": {"rev-vdW-DF2": 0.89, "r²SCAN+rVV10": 0.98, "optB88-vdW": 0.73, "RPBE": 0.67, "range": "0.31 eV, 38% of their mean size (0.25 eV without RPBE)", "signs": "agree"}, "rates": {"about": "By transition-state theory, at kT/h over the highest in free energy of the top and the two sides, with no tunnelling, diffusion or count of equivalent paths. Where two fragments meet, a constant is per site, and is to be multiplied by both coverages. The adsorbate's atoms vibrate harmonically on a rigid slab, with imaginary modes and those under 50 cm⁻¹ raised to that, which understates the entropy of what is loosely bound.", "°C": [200, 300, 400], "forward": {"rev-vdW-DF2_zero_point_change_to_the_top_eV": -0.06, "rev-vdW-DF2_prefactor_over_the_top_at_300_°C_per_s": "2.0e+13", "log10_rate_constant_per_s": {"rev-vdW-DF2": [-4.4, -1.3, 0.9], "r²SCAN+rVV10": [-6.0, -2.6, -0.1], "optB88-vdW": [-3.1, -0.2, 1.9], "RPBE": [-4.0, -0.9, 1.3], "range": [2.9, 2.4, 2.0], "range_without_RPBE": [2.9, 2.4, 2.0]}}, "backward": {"rev-vdW-DF2_zero_point_change_to_the_top_eV": -0.03, "rev-vdW-DF2_prefactor_over_the_top_at_300_°C_per_s": "8.5e+11", "log10_rate_constant_per_s": {"rev-vdW-DF2": [3.4, 4.9, 5.9], "r²SCAN+rVV10": [2.8, 4.4, 5.5], "optB88-vdW": [3.0, 4.6, 5.7], "RPBE": [1.4, 3.3, 4.6], "range": [2.0, 1.6, 1.3], "range_without_RPBE": [0.6, 0.5, 0.4]}}}, "in_rev-vdW-DF2": {"apart": {"CCN*": "C to 2 Si and 1 W; C to 1 Si and 1 W; N to 1 Si", "C*": "C to 2 Si and 1 W", "CN*": "C to 1 Si"}, "along_the_path": {"before": {"eV_against_the_top_on_the_structures_mesh": -1.67, "parting_C1–C2_Å": 1.38, "bonded": "C to 2 Si and 1 W; C to 1 Si and 1 W; N to 1 Si"}, "top": {"eV_against_the_top_on_the_structures_mesh": 0.0, "parting_C1–C2_Å": 2.08, "bonded": "C to 2 Si and 1 W; N to 1 Si"}, "after": {"eV_against_the_top_on_the_structures_mesh": -0.56, "parting_C1–C2_Å": 4.2, "bonded": "C to 2 Si and 1 W; N to 1 Si"}}, "at_the_top": {"bonds_to_the_slab_Å": {"C1–Si(s)": [1.83, 1.85], "C1–W(s)": [2.15], "N3–Si(s)": [1.8]}, "own_bonds_Å": {"C2–N3": 1.21}, "bader_charge_e": -2.61, "bader_charges_e": {"C1": -1.78, "C2": 0.83, "N3": -1.66}, "work_function_eV": {"clean": 4.63, "with_it": 5.06}, "d_band_centre_of_the_bonded_atoms_when_clean_eV": -0.31, "largest_move_of_a_slab_atom_Å": 0.56, "wavenumbers_cm-1": "283i 114 276 286 441 468 517 712 1759", "structure_Å": "C1 0.00 0.00 0.52; C2 -0.95 -0.98 2.10; N3 -1.60 -1.95 1.78; W(s) 0.02 -1.22 -1.25; Si(s) -0.95 1.26 -0.40; Si(s) 1.79 0.27 0.15; Si(s) -1.76 -2.50 0.07"}}, "doubts": ["Some of these results are doubtful; see the notes after them."], "notes_on_the_results": {"doubts": ["C* moves distant atoms of the slab by up to 0.41 Å, so its energy may include a change of the face itself."]}, "run_times": ["a search for a fragment's poses with the learned potential PET-MAD (87 atoms): 419 s on 16 vCPUs (AMD EPYC).", "a search for a step's saddles with the learned potential PET-MAD (87 atoms): 1,655 s on 16 vCPUs (Intel Xeon).", "rev-vdW-DF2 search for a saddle and its ends in our DFT code, with the learned potential PET-MAD choosing the steps (87 atoms): 344 s on 16 vCPUs (AMD EPYC).", "rev-vdW-DF2 relaxation of a slab in our DFT code (84 atoms): 26 s on 16 vCPUs (AMD EPYC).", "rev-vdW-DF2 single point on a slab in our DFT code, with a search for lower electronic states, 3 runs (84 to 87 atoms): 16 to 946 s each on 16 vCPUs (AMD EPYC, Intel Xeon).", "r²SCAN+rVV10 single point on a slab in our DFT code, with a search for lower electronic states, 2 runs (84 to 87 atoms): 82 to 373 s each on 16 vCPUs (AMD EPYC, Intel Xeon).", "optB88-vdW single point on a slab in our DFT code, with a search for lower electronic states, 2 runs (84 to 87 atoms): 29 to 36 s each on 16 vCPUs (AMD EPYC).", "RPBE single point on a slab in our DFT code, with a search for lower electronic states, 2 runs (84 to 87 atoms): 19 to 44 s each on 16 vCPUs (AMD EPYC, Intel Xeon).", "searches for saddles and their ends with a learned potential, and not DFT (87 atoms): 12 s on one shared H100.", "rev-vdW-DF2 force constants of an adsorbate by finite differences in our DFT code (87 atoms): 294 s on 16 vCPUs (AMD EPYC)."]}